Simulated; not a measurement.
{"formula": "Cs2CeInBr6", "space_group": "Pmmn", "property": "Bader charges", "method": {"name": "r²SCAN+U (U = 1 eV on Ce), with Bader's analysis of the density", "program": "our DFT code", "known_error": "In our tests on over 100 crystals, our DFT code's and VASP's mean charges of an element differed by 0.01 e in the median, and by about 0.3 e at most, in perchlorates, where our DFT code's match a calculation with all the electrons."}, "notes": ["A Bader charge is not an oxidation state: in a salt it's usually smaller, and in an alloy it also counts how the atoms share the space.", "Our own script averages the atoms' charges, and gives any maximum of the density on a bond between two like atoms of a non-metal or metalloid to those atoms.", "The remaining notes are on the crystal's structure and ground state.", "In our tests on UO₂, CeO₂ and CeF₃, the gap in r²SCAN+U was about 1 to 3 eV too narrow (against the measured gaps in Chen and Kaltsoyannis, J. Phys. Chem. C 126, 11426, 2022; Lukens et al., Chemical Science, 2023; and Itoh et al., Journal of Luminescence, 2009).", "r²SCAN+U can choose the wrong magnetic order, or give one to a crystal that really has none."], "caution": "The crystal's structure or ground state is in some doubt; see the notes after the results.", "structure": {"origin_choice": 2, "cell": {"a": 8.235, "b": 12.038, "c": 9.044}, "sites": [["Cs", "4e", 0.25, 0.5287, 0.2005], ["Ce", "2a", 0.25, 0.25, 0.7835], ["In", "2b", 0.25, 0.75, 0.7154], ["Br", "4e", 0.25, 0.0087, 0.7938], ["Br", "4f", 0.0059, 0.25, 0.0191], ["Br", "4f", 0.5114, 0.25, 0.5712]], "relaxed_in": "r²SCAN+U (U = 1 eV on Ce)", "starting_structure": "a calculated one from the Alexandria database"}, "values": {"mean_charges_e": {"Cs": 0.89, "Ce": 1.96, "In": 0.76, "Br": -0.75}, "mean_basin_volumes_Å3": {"Cs": 42.4, "Ce": 20.8, "In": 31.5, "Br": 44.0}}, "ground_state": {"method": "r²SCAN+U", "program": "our DFT code", "energy_above_hull_meV_per_atom": 40, "magnetic_order": "ferromagnetic", "kind_of_order_is_decided_in_this_method": false}, "notes_on_the_results": {"notes": ["The basins leave out 11% of the cell, where the density is under 0.001 electrons per bohr³.", "The remaining notes are on the crystal's structure and ground state.", "The magnetic order is undecided, since the lowest states are too close to rank with confidence. The spins lie 8.2 Å or more apart and hardly couple, so they would be paramagnetic at all but the lowest temperatures."]}, "run_times": {"this_property": ["Our DFT code, r²SCAN+U single point with Bader charges (20 atoms, 54 k-points, spin-polarised): 96 s on 16 vCPUs (Intel Xeon)."]}}